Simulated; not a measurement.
{"formula": "BaZn(SO4)2", "space_group": "P-3", "property": "band gap under pressure", "method": {"name": "r²SCAN, from cells of slightly less and more volume with the shape and atoms relaxed, at 0 K", "program": "dft", "known_error": "In our tests of r²SCAN on nine mostly stiff crystals without moments, the gap's dE/d ln V was on average 1.0 eV from the measured one and its dE/dP 7 meV per GPa, though a soft crystal's error per GPa can be many times that."}, "notes": ["The remaining notes are on the crystal's structure and ground state.", "The gap in r²SCAN is typically 20 to 30% too narrow, by our tests."], "values": {"gap_slope_with_pressure_meV_per_GPa": 101, "gap_slope_with_log_volume_eV": -4.63, "least_direct_gap_slope_with_log_volume_eV": -4.8, "hydrostatic_bulk_modulus_GPa": 46.0}, "structure": {"cell": {"a": 4.948, "c": 7.542}, "sites": [["Ba", "1a", 0, 0, 0], ["Zn", "1b", 0, 0, 0.5], ["S", "2d", "1/3", "2/3", 0.2684], ["O", "2d", "1/3", "2/3", 0.0711], ["O", "6g", 0.0791, 0.3592, 0.3278]], "relaxed_in": "r²SCAN", "starting_structure": "a calculated one from the Alexandria database"}, "ground_state": {"method": "r²SCAN", "program": "dft", "energy_above_hull_meV_per_atom": 9, "band_gap_eV": 6.07, "magnetic_order": "none"}, "notes_on_the_results": {"notes": ["With 2% less and more volume (steps of 0.02 in ln V), and the shape and atoms relaxed, the pressure changes by +0.97 and −0.87 GPa, which is a bulk modulus of 46.0 GPa. Each 1% of volume changes a by 0.37% and c by 0.27%.", "The r²SCAN gap changes by +93 meV when squeezed and by −92 meV when stretched, so dE/d ln V is −4.63 eV and dE/dP is 100.6 meV per GPa.", "The least direct gap changes by +96 meV when squeezed and by −96 meV when stretched, so its dE/d ln V is −4.80 eV and its dE/dP is 104.3 meV per GPa."]}, "run_times": {"this_property": ["r²SCAN relaxation in a fixed cell, 5 runs (12 atoms, 288 k-points): from 8 s (1 step) to 12 s (6 steps) on 16 vCPUs (AMD EPYC), summing to 49 s.", "r²SCAN single point with band energies, 3 runs (12 atoms, 75 k-points, bands at 49 k-points): 12 to 13 s each on 4 vCPUs (Intel Xeon), summing to 37 s.", "Together these used 16 vCPU-minutes."]}}